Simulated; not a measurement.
{"formula": "PuCoSn", "space_group": "P-62m", "property": "orbital make-up of the electronic states", "method": {"name": "r²SCAN, with Löwdin's projections of the states", "program": "our DFT code", "known_error": "In our tests on 61 crystals, our DFT code and VASP agreed within 0.05 eV on a centre and 1 point on a share nine times in ten, but another choice of orbitals often changes a share by 10 to 60% of itself, and typically moves a centre by 0.1 eV, or by 0.3 for an early metal's d and 0.7 for a metal's p."}, "notes": ["Our DFT code projects the states on free atoms' orbitals, made orthogonal by Löwdin's method, and our own script averages over energy, so counts and shares are approximate.", "A shell's centre is the mean energy of the middle 80% of its filled states, over all its element's atoms, and its marks are the means around their 10% and 90% points. Its count includes its share of the bonds, so a formally empty shell has one too.", "Energies are from the Fermi level, and states are counted down to −12 eV, or −17 for Pu 6d, Sn 5s and Sn 5p. A shell may have gaps between its marks, so its centre is a mean and needn't be a level. Weight in a distant band can pull a mark far out, and the centre too.", "In reality the 5f states of Pu are much changed by spin–orbit coupling and by correlation, which are left out, so their figures are only a rough guide.", "Densities of states are of both spins, and are converged to about 5%, except beside narrow peaks and in dips. Those at the Fermi level are averaged over about 0.1 eV, so beside a steep edge they take in its tail.", "The rest of the states lies in shells that aren't named, such as most elements' outer s, or in no orbital, as between the atoms. Most metals' empty p shells aren't projected on, so their neighbours' counts and shares take in part of that weight.", "The d shell of Pu is wide enough to take in part of the neighbours' states, so its weight in the filled states and at the Fermi level can be too high.", "These states are calculated without spin–orbit coupling, which would split Sn 5p.", "The remaining notes are on the crystal's structure and ground state.", "r²SCAN puts the magnetic metals Cr, Fe and Co too low in energy beside many of their compounds, so one that has been made can seem unstable, most of all where that element is among its competing phases.", "A partly filled 5f shell has several states in r²SCAN, and a calculation can end in one that is up to 0.1 eV per atom above the lowest, with another gap and another ranking of the magnetic orders. In our tests, r²SCAN's volumes for metals with moments on plutonium ran from 6% too small to 10% too large.", "The ground state's moments on plutonium are the spins alone, without the orbital moments that spin–orbit coupling brings. The real moments on plutonium, and their order, may be quite different, and in many such metals they vanish.", "DFT can miss strong correlation in the 5f bands of plutonium, so the real states at the Fermi level may be quite different.", "r²SCAN can give a metal moments that are too large, or that the real one lacks, and can choose the wrong order."], "caution": "The crystal's structure or ground state is in some doubt; see the notes after the results.", "values": {"filled_shells": {"Pu 6d": {"electrons_per_atom": 2.7, "centre_eV": -2.69, "lower_mark_eV": -7.1, "upper_mark_eV": -0.5}, "Pu 5f": {"electrons_per_atom": 5.3, "centre_eV": -1.02, "lower_mark_eV": -1.9, "upper_mark_eV": -0.3}, "Co 3d": {"electrons_per_atom": 7.8, "centre_eV": -1.8, "lower_mark_eV": -3.1, "upper_mark_eV": -0.6}, "Sn 5s": {"electrons_per_atom": 1.2, "centre_eV": -7.59, "lower_mark_eV": -9.5, "upper_mark_eV": -4.0}, "Sn 5p": {"electrons_per_atom": 2.6, "centre_eV": -2.71, "lower_mark_eV": -5.4, "upper_mark_eV": -0.5}}, "states_at_the_fermi_level_per_eV_per_atom": 1.18, "mean_states_per_eV_per_atom_in_ranges_from_the_fermi_level": {"−1.5 to 0 eV": 1.97, "−0.3 to 0 eV": 1.43, "0 to 0.3 eV": 0.68, "0 to 1.5 eV": 0.89}, "shares_at_the_fermi_level_percent": {"Pu 5f": 54, "Co 3d": 26, "Pu 6d": 9, "Sn 5p": 8, "the rest": 3}, "states_at_the_fermi_level_per_eV_per_atom_of_its_element": {"Pu 6d": 0.32, "Pu 5f": 1.92, "Co 3d": 0.92, "Sn 5s": 0.013, "Sn 5p": 0.28}}, "structure": {"cell": {"a": 7.353, "c": 3.878}, "sites": [["Pu", "3f", 0.414, 0, 0], ["Co", "1a", 0, 0, 0], ["Co", "2d", "1/3", "2/3", 0.5], ["Sn", "3g", 0.7517, 0, 0.5]], "relaxed_in": "r²SCAN", "starting_structure": "a calculated one from the Open Quantum Materials Database"}, "ground_state": {"method": "r²SCAN", "program": "our DFT code", "energy_above_hull_meV_per_atom": 98, "magnetic_order": "ferrimagnetic"}, "notes_on_the_results": {"notes": ["Within 1.5 eV of the Fermi level the density of states, per eV and atom and averaged over about 0.1 eV, is highest (2.86) at −0.75 eV. It stays above half of that from −2.58 to −0.43 eV, which reaches beyond those 1.5 eV. Within 1.5 eV of the Fermi level it is lowest (0.59) at +0.20 eV.", "The remaining notes are on the crystal's structure and ground state.", "The search of magnetic orders also led to another form, with space group Amm2 and 20.22 Å³ per atom, which is 12 meV per atom lower, and which the energy above the hull doesn't count.", "Spin–orbit coupling takes the ground state's density of states at the Fermi level from 1.18 to 0.85 per eV per atom. So large a change may come from a sharp peak, and is then unreliable."]}, "run_times": {"this_property": ["Our DFT code, r²SCAN single point with density of states (9 atoms, 324 k-points, 2,057-point k-mesh for the density of states, spin-polarised): 1.8 min on 16 vCPUs (Intel Xeon)."]}}